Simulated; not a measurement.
{"formula": "ZnFe2V3O11", "space_group": "P-1", "property": "band gap", "method": {"name": "HSE06, without phonons or spin–orbit coupling", "program": "dft", "known_error": "In our tests on 44 magnetic insulators of 3d metals, HSE06 missed the measured gap, mostly an edge of absorption, by 0.7 eV on average, and was usually too wide."}, "notes": ["Those differ slightly, which adds to the error of any difference between the runs, and can by itself fail a check.", "Coordinates of k are in the reciprocal axes of the conventional cell.", "The remaining notes are on the crystal's structure and ground state.", "r²SCAN+U can choose the wrong magnetic order, or give one to a crystal that really has none."], "values": {"band_gap_eV": 1.12, "gap_type": "direct", "valence_top_at": "zone-boundary point k = (0, 0.5, 0)", "conduction_bottom_at": "zone-boundary point k = (0, 0.5, 0)", "least_direct_gap_eV": 1.12, "sizes_of_the_largest_moments_within_atomic_spheres_μB": {"Fe": 3.9, "O": 0.11}}, "structure": {"cell": {"a": 6.421, "b": 6.813, "c": 10.145, "alpha": 96.71, "beta": 103.4, "gamma": 101.2}, "sites": [["Zn", "2i", 0.198, 0.1742, 0.0104], ["Fe", "2i", 0.2608, 0.5086, 0.2735], ["Fe", "2i", 0.3249, 0.1212, 0.661], ["V", "2i", 0.1745, 0.9931, 0.3009], ["V", "2i", 0.1902, 0.5741, 0.6254], ["V", "2i", 0.2409, 0.6748, 0.9684], ["O", "2i", 0.1079, 0.1206, 0.7647], ["O", "2i", 0.1106, 0.5686, 0.7952], ["O", "2i", 0.1235, 0.8668, 0.0219], ["O", "2i", 0.1263, 0.5151, 0.4351], ["O", "2i", 0.2066, 0.0783, 0.4687], ["O", "2i", 0.2268, 0.4863, 0.0671], ["O", "2i", 0.2384, 0.1992, 0.2305], ["O", "2i", 0.3049, 0.8192, 0.652], ["O", "2i", 0.3571, 0.8306, 0.2925], ["O", "2i", 0.3838, 0.4302, 0.664], ["O", "2i", 0.4989, 0.2167, 0.0111]], "relaxed_in": "r²SCAN+U (U = 2.5 eV on Fe and 1 eV on V)", "starting_structure": "a calculated one from the Materials Project"}, "ground_state": {"method": "r²SCAN+U", "program": "dft", "energy_above_hull_meV_per_atom": 18, "band_gap_eV": 0.7, "magnetic_order": "antiferromagnetic"}, "notes_on_the_results": {"notes": ["The valence bands are as high at the zone-boundary point k = (0, 0.5, −0.5), to within 0.01 eV."]}, "run_times": {"this_property": ["HSE06 single point with band energies (34 atoms, 18 k-points, bands at 7 k-points, spin-polarised): 4.3 min on 16 vCPUs (AMD EPYC).", "PBEsol+U single point (34 atoms, 8 k-points, spin-polarised): 24 s on 4 vCPUs (AMD EPYC 9R45).", "PBEsol+U single point (34 atoms, 8 k-points, spin-polarised): 4 s on one H100 GPU.", "PBEsol+U search for the lowest filling of the orbitals (34 atoms, 8 k-points, spin-polarised, light settings): 7 s on one H100 GPU.", "HSE06 single point with band energies (34 atoms, 18 k-points, bands at 7 k-points, spin-polarised): 17 min on 16 vCPUs (AMD EPYC).", "Together these used 5.6 vCPU-hours and 11 s of an H100."]}}